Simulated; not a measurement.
{"formula": "ScWN3", "space_group": "R3c", "property": "point defect", "of": {"defect": "W on N's site"}, "method": {"name": "HSE06 supercell at one k-point, with the atoms held where r²SCAN left them after a search in PBEsol, and corrected for its size", "program": "VASP 6.6.1, with our DFT code for the band gap and the permittivities, and pydefect 0.10.1 for the correction"}, "notes": ["Charges from +2 to −1 were calculated, in a supercell of 80 atoms whose images lie 10.6 Å apart. There, at one mean-value k-point, away from Γ, VASP relaxed twelve defect structures with PBEsol, and then, with r²SCAN, the best at each charge that the defect held. A relaxation stops, often at its first step in the second functional, once it is predicted to gain under 4 meV more in the first or 8 meV in the second, and that gain is counted. One that runs out of steps may have up to 50 meV left. The size correction (after Kumagai and Oba) uses a static permittivity of 23 to 90 by axis.", "Each charge's spin was chosen at a k-point that splits degenerate levels, and in PBEsol unless another came close there, so a higher one may be the true one. Only the nearest neighbours are listed, so longer bonds may be left out.", "The remaining notes are on the crystal's structure and ground state.", "The gap in r²SCAN is typically 20 to 30% too narrow, by our tests.", "With spin–orbit coupling a gap in r²SCAN is usually too narrow, so it needn't be nearer the real one than the gap without."], "caution": "Some of these results are doubtful; see the notes after them.", "values": {"host_band_gap_eV": 2.44, "stable_charges": null, "transition_levels": [{"charges": "+1/0", "above_valence_band_eV": 2.44, "below_conduction_band_eV": 0.0, "kind": "shallow donor"}]}, "structure": {"cell": {"a": 5.318, "c": 14.16}, "sites": [["Sc", "6a", 0, 0, 0], ["W", "6a", 0, 0, 0.2207], ["N", "18b", 0.0545, 0.3402, 0.2782]], "relaxed_in": "r²SCAN", "starting_structure": "a calculated one from the Alexandria database"}, "ground_state": {"method": "r²SCAN", "program": "our DFT code", "energy_above_hull_meV_per_atom": 49, "magnetic_order": "none"}, "notes_on_the_results": {"notes": ["VASP then ran HSE06 on two of the defect's structures and on the perfect cell, with the atoms held. Those are the states that were stable in r²SCAN or might become so, with any other spin that lay lowest in PBEsol but that neither of the two could hold, and the hybrid hasn't tested any other charge. The valence-band top is the perfect cell's highest level, moved by r²SCAN's step from its k-point to the true top, and the gap of 2.4 eV is HSE06's by our DFT code. These values leave out spin–orbit coupling, which narrows the ground state's gap by 0.11 eV.", "The study in r²SCAN has these doubts. A separate search, for the crystal's doping limits, found this defect lower, with a formation energy at the valence-band top of −9.88 eV at a charge of +8, −8.57 eV at +7, −6.42 eV at +6 and −4.90 eV at +5. So which charges are stable isn't settled, nor is any level or energy that this undercuts. The hybrid ran only on its structures, so a level beside a charge of +8, +7, +6 and +5 isn't settled here either.", "As the Fermi level rises through the gap, the defect's charge seems to go from +1 to 0. (+1/0) is shallow: no deeper state of its electron was found, and a hydrogen-like model with a calculated band mass of 0.6 free-electron masses binds it by under 0.01 eV. No negative state was found to be stable in the gap.", "Counting from the valence-band top, the study from r²SCAN's energies, in the same gap, has (+1/0) shallow, under 0.01 eV from the conduction-band bottom by a hydrogen-like model. Not all of that study's levels are settled.", "At a charge of +1, it has 4 N at 2.04 to 2.18 Å, where N had 2 W at 1.87 to 2.24 Å and 2 Sc at 2.19 to 2.27 Å (of which 2 Sc are now 2.62 to 3.04 Å away and 2 W are now 2.66 to 2.78 Å away), and lies 1.3 Å off the site, and one Sc atom has moved 1.8 Å away from the defect's site.", "In HSE06 some of the charge is in a band at a charge of 0, so that state is left out.", "At a charge of +1, HSE06 leaves a force of 0.9 eV/Å, net of any in the perfect cell, on an atom, so that state might gain up to some tenths of an eV by relaxing. At a charge of +1 a carrier has a wide orbital, which in so small a cell gains up to 0.14 eV too much by exchange with itself, so it may be bound that much less.", "Where W has a partly filled d or f shell, its levels are less sure, since its structures and spins come from semilocal functionals, and a hybrid too can misplace such a shell. At a charge of −1 the extra electrons spread widely from each of the search's usual starting structures that settled in PBEsol, whose conduction band lies too low. So four distorted starting structures were relaxed again at a k-point where that band lies 0.39 eV higher. None gave a settled structure with those electrons localised in the gap. A DX centre isn't ruled out.", "These further numbers aren't settled. A state at a charge of 0 isn't counted, since some of the charge is in a band. If it is counted, then by HSE06's own states, at +1 and 0, (+1/0) lies 0.02 eV inside the conduction band. The energy of so spread an electron depends on the cell. At its one k-point, the perfect crystal's lowest empty level lies 0.10 eV above the conduction-band bottom, and the electron gains up to 0.14 eV by exchange with itself.", "A shallow level's depth isn't the hybrid's own, since the model takes its mass and permittivity from the study in r²SCAN. HSE06 often makes so wide a gap too narrow, by a few tenths of an eV or, in the widest, by over 2 eV, so levels may lie further from one edge or both than is given, and one just inside the true gap may be missed."], "on_the_method": {"known_error": "This sort of defect wasn't checked systematically, but donors' levels deeper than 0.1 eV were 0.3 eV from measured ones on average, and anion vacancies' 0.5 eV."}}, "run_times": {"this_property": ["Our DFT code, r²SCAN single point (10 atoms, 108 k-points): 9 s on 4 vCPUs (AMD EPYC).", "Our DFT code, HSE06 single point with band energies (10 atoms, 108 k-points, bands at 4 k-points): 41 s on 16 vCPUs (AMD EPYC).", "Our DFT code, r²SCAN single point with band energies (10 atoms, 196 k-points, bands at 4 k-points): 10 s on 4 vCPUs (AMD EPYC).", "Our DFT code, r²SCAN DFPT Γ-point phonons, permittivity and Born charges with their ground state (10 atoms, 5×5×5 k-mesh, further k-points of its own for the field's response): 23 s on 16 vCPUs (AMD EPYC).", "pydefect, finite-size charge corrections, 13 runs: 2 to 3 s each on 4 vCPUs, summing to 27 s.", "Its runs, timed or not, include those on the perfect crystal, and the semilocal search for the defect's structures."]}}